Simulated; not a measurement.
{"formula": "Ti3RhIr2", "space_group": "Cmmm", "property": "orbital make-up of the electronic states", "method": {"name": "r²SCAN, with Löwdin's projections of the states", "program": "our DFT code", "known_error": "In our tests on 61 crystals, our DFT code and VASP agreed within 0.05 eV on a centre and 1 point on a share nine times in ten, but another choice of orbitals often changes a share by 10 to 60% of itself, and typically moves a centre by 0.1 eV, or by 0.3 for an early metal's d and 0.7 for a metal's p."}, "notes": ["Our DFT code projects the states on free atoms' orbitals, made orthogonal by Löwdin's method, and our own script averages over energy, so counts and shares are approximate.", "A shell's centre is the mean energy of the middle 80% of its filled states, over all its element's atoms, and its marks are the means around their 10% and 90% points. Its count includes its share of the bonds, so a formally empty shell has one too.", "Energies are from the Fermi level, and states are counted down to −12 eV, or −17 for Ti 3d. A shell may have gaps between its marks, so its centre is a mean and needn't be a level. Weight in a distant band can pull a mark far out, and the centre too.", "Densities of states are of both spins, and are converged to about 5%, except beside narrow peaks and in dips. Those at the Fermi level are averaged over about 0.1 eV, so beside a steep edge they take in its tail.", "The rest of the states lies in shells that aren't named, such as most elements' outer s, or in no orbital, as between the atoms. Most metals' empty p shells aren't projected on, so their neighbours' counts and shares take in part of that weight.", "These states are calculated without spin–orbit coupling, which would split Ir 5d."], "structure": {"cell": {"a": 4.143, "b": 12.43, "c": 6.901}, "sites": [["Ti", "4k", 0, 0, 0.2491], ["Ti", "8n", 0, 0.3336, 0.2495], ["Rh", "4i", 0, 0.1676, 0], ["Ir", "2b", 0.5, 0, 0], ["Ir", "2c", 0.5, 0, 0.5], ["Ir", "4j", 0, 0.1665, 0.5]], "relaxed_in": "r²SCAN", "starting_structure": "a calculated one from the Alexandria database"}, "values": {"filled_shells": {"Ti 3d": {"electrons_per_atom": 2.8, "centre_eV": -2.77, "lower_mark_eV": -5.2, "upper_mark_eV": -0.3}, "Rh 4d": {"electrons_per_atom": 8.3, "centre_eV": -3.37, "lower_mark_eV": -5.0, "upper_mark_eV": -1.7}, "Ir 5d": {"electrons_per_atom": 8.0, "centre_eV": -3.7, "lower_mark_eV": -5.3, "upper_mark_eV": -1.9}}, "states_at_the_fermi_level_per_eV_per_atom": 0.99, "mean_states_per_eV_per_atom_in_ranges_from_the_fermi_level": {"−1.5 to 0 eV": 0.53, "−0.3 to 0 eV": 0.82, "0 to 0.3 eV": 1.04, "0 to 1.5 eV": 1.3}, "shares_at_the_fermi_level_percent": {"Ti 3d": 68, "Ir 5d": 12, "Rh 4d": 8, "the rest": 11}, "states_at_the_fermi_level_per_eV_per_atom_of_its_element": {"Ti 3d": 1.35, "Rh 4d": 0.5, "Ir 5d": 0.35}}, "ground_state": {"method": "r²SCAN", "program": "our DFT code", "energy_above_hull_meV_per_atom": 26, "magnetic_order": "none"}, "notes_on_the_results": {"notes": ["Within 1.5 eV of the Fermi level the density of states, per eV and atom and averaged over about 0.1 eV, is highest (1.82) at the upper end of that range. Within 1.5 eV of the Fermi level it is lowest (0.40) at −0.65 eV."]}, "run_times": {"this_property": ["Our DFT code, r²SCAN single point with density of states (12 atoms, 405 k-points, 2,890-point k-mesh for the density of states): 52 s on 16 vCPUs (AMD EPYC)."]}}